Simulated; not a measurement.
{"formula": "MgGeF4", "space_group": "C2", "property": "band gap under pressure", "method": {"name": "r²SCAN+rVV10, from cells of slightly less and more volume with the shape and atoms relaxed, at 0 K", "program": "dft", "known_error": "In our tests of r²SCAN on nine mostly stiff crystals without moments, the gap's dE/d ln V was on average 1.0 eV from the measured one and its dE/dP 7 meV per GPa, though a soft crystal's error per GPa can be many times that."}, "notes": ["Its molecules, chains or layers are only weakly bound to one another, so the modulus, and any slope per GPa, is rough.", "The remaining notes are on the crystal's structure and ground state.", "The gap of a halide in r²SCAN+rVV10 is typically 25 to 35% too narrow, by our tests."], "structure": {"cell": {"a": 13.432, "b": 5.554, "c": 4.689, "beta": 110.22}, "sites": [["Mg", "2a", 0, 0, 0], ["Mg", "2b", 0, 0.4521, 0.5], ["Ge", "4c", 0.1938, 0.8059, 0.6624], ["F", "4c", 0.0592, 0.7438, 0.3224], ["F", "4c", 0.063, 0.2302, 0.3086], ["F", "4c", 0.1321, 0.9841, 0.8923], ["F", "4c", 0.1454, 0.5323, 0.8095]], "relaxed_in": "r²SCAN+rVV10", "starting_structure": "a calculated one from the Alexandria database"}, "values": {"gap_slope_with_pressure_meV_per_GPa": -149, "gap_slope_with_log_volume_eV": 4.14, "least_direct_gap_slope_with_log_volume_eV": 4.14, "hydrostatic_bulk_modulus_GPa": 27.7}, "ground_state": {"method": "r²SCAN+rVV10", "program": "dft", "energy_above_hull_meV_per_atom": 92, "band_gap_eV": 4.87, "magnetic_order": "none"}, "notes_on_the_results": {"notes": ["With 2% less and more volume (steps of 0.02 in ln V), and the shape and atoms relaxed, the pressure changes by +0.60 and −0.51 GPa, which is a bulk modulus of 27.7 GPa. Each 1% of volume changes a by 0.45%, b by 0.26% and c by 0.29%, and the angles too.", "The r²SCAN+rVV10 gap changes by −85 meV when squeezed and by +80 meV when stretched, so dE/d ln V is 4.14 eV and dE/dP is −149.2 meV per GPa.", "The gap stays direct, so the least direct gap has nearly the same slope.", "The remaining notes are on the crystal's structure and ground state.", "The crystal's relaxation began in space group P1 with 12 atoms in the primitive cell, and ended within 0.03 Å of the higher symmetry of space group C2."]}, "run_times": {"this_property": ["r²SCAN+rVV10 relaxation in a fixed cell, 11 runs (12 atoms, 240 k-points): from 17 s (1 step) to 39 s (5 steps) on 16 vCPUs (AMD EPYC), summing to 5.1 min.", "r²SCAN+rVV10 single point with band energies, 3 runs (12 atoms): from 9 s (72 k-points, bands at 92 k-points) to 9 s (60 k-points, bands at 106 k-points) on 16 vCPUs (AMD EPYC), summing to 27 s.", "Together these used 89 vCPU-minutes."]}}